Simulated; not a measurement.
{"material": "amorphous SiO₂/largely crystalline HfO₂ with an oxide layer of 50% Cs and 50% Te", "family": "dipole layers between amorphous silica and largely crystalline hafnia", "design": {"dopant": "Te", "codopant": "Cs", "share": 50}, "added_cations_1e14_per_cm2": {"Cs": 3.63, "Te": 3.63}, "method": "Learned potentials made this structure. NEP89 quenched the two films, and PET-MAD relaxed them, and then, with every mass set to 25 u, melted the middle of the stack at 5000 K, held it at 3200 K for 4.5 ps, cooled it to 1400 K in 9 ps and then to 100 K, and relaxed it. r²SCAN at 500 eV (PAW, Γ point, dipole correction) then relaxed it for up to 12 steps, towards 0.12 eV/Å. Atoms tagged 0 stayed where the potentials put them, and those tagged 2 moved as one body. The undoped stacks' and crystalline oxides' values were calculated beforehand in the DFT code, with the same PAW files. A threshold shift is the vacuum step of a blank, which is the same stack with a layer of HfO₂, less this stack's.", "check_against_measurements": "This method missed its check: for six elements, differences between mean shifts were 0.32 V off, where 0.25 was allowed and predicting no change gives 0.44. That supports a large change's direction, and not its size. The other quantities are unchecked. No measured shift was compared for Cs. No measured shift was compared for Te.", "limits": "There is no silicon channel, gate metal or fixed charge, and the layer was put at the interface by hand. The potentials have no explicit long-range electrostatics. PET-MAD's energies favour large dipoles more than r²SCAN's do, so it probably exaggerates differences between layers. The slab's free faces can set its gap. The melt's height is fixed by an assumed volume for each oxide, which the added thickness mostly repeats.", "note": "This is one small glass. Its step scatters from glass to glass by 0.6 to 1.2 V, depending on the layer, so only the mean of many is a prediction. A state's shares are as the DFT code divides it among the atoms, and another division would give other shares.", "zero_of_the_shifts": "The blank only adds HfO₂ to HfO₂, which should shift nothing, yet its vacuum step lies 0.26 ± 0.05 V from that of the stack with no layer, for an unknown cause. So the zero of these shifts is unsure by about that much, and those from the blank were mostly more negative than the measured ones.", "threshold_shift_of_all_cells_V": {"mean": -1.445, "standard_error": 0.093, "cells": 127, "mean_from_the_stack_with_no_layer": -1.183}, "r2SCAN": {"vacuum_step_hafnia_less_silica_eV": -0.463, "slab_gap_eV": 3.035, "highest_filled_state_shares": {"O": 0.93, "Si": 0.05, "Hf": 0.0, "Te": 0.0, "Cs": 0.02}, "lowest_empty_state_shares": {"O": 0.44, "Si": 0.01, "Hf": 0.05, "Te": 0.45, "Cs": 0.04}, "threshold_shift_V": -0.503, "largest_force_left_eV_per_angstrom": 0.518, "dopants": {"Cs": {"effective_coordination_number": 6.92, "oxygen_bond_angstrom": 3.089, "share_of_its_oxygens_on_Si": 0.7, "share_of_its_oxygens_on_Hf": 0.26}, "Te": {"effective_coordination_number": 3.17, "oxygen_bond_angstrom": 1.897, "share_of_its_oxygens_on_Si": 0.23, "share_of_its_oxygens_on_Hf": 0.69}}, "Si_O_Si_bridges": 45, "oxygens_on_one_Si": 6, "O_O_bonds": 0}, "HSE06_on_that_structure": {"vacuum_step_hafnia_less_silica_eV": -0.538, "slab_gap_eV": 4.155}, "structure_from_the_learned_potentials": {"cell_angstrom": [10.5, 10.5, 30.0], "elements": "O Si Si Si O O O Si O O O O O O O Si O O Si Si O O Si O O Si O O Si O Si O Si O Si O O O Si O O O O O Si Si O O O Si O O O O Si O O Si O O O O O Si O Si O Si Si Si O O O O Hf O O O Hf Hf O Hf O Hf Hf O O Hf O O O O Hf O O O O Hf Hf O O O Hf O O Hf O O O O Hf O Hf Hf O O Hf Hf Hf O O O O O O O O O Hf O O Hf Hf Hf Hf O O O O Hf O O O O Te O O O Cs O O O O O Te Cs Cs Te Cs Te O O", "tags": "000101011001010100111011011100010111100000010000100101010111101011000101121212111112222212121112122222221121222112121211212212111121221211222111111111111111111111", "positions_angstrom": [[7.743, 0.365, 5.459], [9.655, 6.299, 8.078], [7.18, 1.645, 6.334], [8.312, 6.254, 10.883], [1.966, 5.513, 5.661], [2.45, 3.494, 9.531], [10.245, 7.582, 7.293], [1.984, 8.919, 10.14], [0.393, 8.631, 13.169], [6.762, 8.245, 5.264], [7.498, 1.3, 7.912], [0.406, 8.873, 10.51], [8.402, 5.485, 7.427], [5.434, 0.492, 16.763], [0.429, 5.288, 7.999], [9.968, 8.646, 11.824], [3.124, 0.401, 6.685], [3.268, 7.054, 7.423], [1.618, 7.911, 13.921], [2.94, 5.253, 13.392], [6.785, 6.35, 11.153], [9.973, 4.476, 5.707], [4.055, 6.947, 10.96], [4.76, 8.276, 11.624], [5.882, 6.712, 7.252], [9.436, 3.248, 11.058], [8.664, 4.641, 11.08], [1.423, 9.147, 19.341], [1.796, 0.036, 7.555], [5.55, 1.588, 6.134], [4.544, 6.226, 8.01], [2.573, 7.438, 10.454], [3.195, 3.532, 8.102], [9.091, 6.711, 9.506], [1.319, 2.544, 12.656], [1.576, 1.81, 11.183], [10.349, 3.118, 9.73], [1.057, 1.199, 8.45], [6.973, 10.341, 8.461], [4.412, 6.795, 5.125], [4.245, 4.676, 7.628], [9.366, 8.758, 5.273], [4.045, 2.17, 8.21], [3.856, 5.825, 12.12], [7.913, 9.271, 5.854], [8.308, 4.665, 6.03], [7.144, 5.593, 5.226], [2.264, 9.379, 8.601], [2.346, 3.84, 12.843], [2.872, 6.86, 5.846], [5.365, 10.351, 8.103], [4.682, 6.326, 9.603], [7.734, 9.245, 7.502], [3.029, 8.539, 13.513], [6.051, 6.814, 5.64], [9.019, 9.957, 11.93], [7.751, 3.126, 6.004], [7.895, 0.488, 11.397], [9.161, 7.252, 11.918], [1.434, 8.317, 15.519], [10.295, 3.189, 12.435], [1.903, 3.441, 7.09], [7.185, 4.061, 17.727], [0.908, 4.65, 6.567], [1.689, 6.317, 13.673], [3.785, 9.377, 12.352], [0.64, 10.018, 6.584], [0.274, 8.526, 6.093], [4.538, 0.976, 7.252], [1.26, 2.334, 9.675], [1.712, 7.989, 5.455], [7.224, 10.295, 10.056], [6.571, 3.952, 21.175], [2.176, 5.774, 23.054], [7.885, 2.352, 20.832], [10.149, 2.279, 22.847], [3.86, 4.151, 20.453], [2.177, 9.275, 23.057], [0.139, 3.78, 19.603], [2.598, 5.821, 20.684], [1.317, 0.53, 21.158], [7.656, 5.796, 20.767], [1.496, 2.254, 19.143], [3.642, 9.273, 24.454], [6.307, 0.53, 23.352], [7.422, 2.282, 23.055], [4.894, 5.78, 22.87], [6.307, 7.528, 23.352], [6.798, 9.39, 14.619], [4.937, 0.527, 24.827], [7.244, 0.509, 21.348], [7.752, 4.03, 24.871], [7.819, 9.158, 20.82], [1.452, 3.948, 21.208], [4.45, 4.382, 17.414], [7.419, 9.28, 23.057], [0.358, 0.1, 17.206], [3.642, 2.273, 24.454], [8.899, 2.278, 24.435], [10.191, 7.529, 24.802], [7.751, 0.531, 24.87], [10.148, 5.778, 22.847], [3.641, 5.774, 24.452], [4.894, 9.279, 22.871], [1.329, 7.51, 21.243], [0.381, 0.435, 19.351], [2.494, 7.523, 24.87], [3.844, 0.548, 21.03], [2.494, 4.024, 24.87], [4.938, 7.525, 24.827], [1.062, 0.524, 23.335], [4.486, 0.103, 13.129], [10.491, 7.617, 19.668], [1.062, 4.023, 23.332], [6.596, 9.239, 19.216], [2.494, 0.523, 24.875], [2.932, 2.268, 20.664], [8.899, 5.777, 24.434], [5.16, 7.629, 19.373], [9.978, 4.113, 17.625], [10.192, 4.025, 24.803], [8.988, 7.411, 21.019], [10.19, 0.528, 24.803], [4.938, 4.027, 24.828], [6.494, 7.569, 21.196], [4.895, 2.28, 22.871], [9.414, 9.556, 19.668], [0.913, 5.727, 19.447], [2.847, 9.331, 20.81], [3.834, 7.525, 20.951], [2.177, 2.272, 23.056], [5.446, 3.793, 19.126], [1.062, 7.525, 23.332], [8.898, 9.278, 24.435], [5.355, 0.424, 18.657], [7.421, 5.779, 23.055], [8.684, 6.246, 18.933], [9.013, 4.203, 20.695], [7.752, 7.528, 24.869], [6.307, 4.029, 23.353], [10.147, 9.278, 22.847], [6.094, 5.773, 19.464], [9.502, 1.909, 19.702], [4.159, 2.094, 18.975], [10.321, 9.07, 16.253], [4.054, 9.369, 19.07], [6.63, 2.054, 19.308], [3.843, 5.144, 14.709], [2.917, 2.162, 16.169], [3.417, 6.41, 18.864], [10.238, 7.757, 17.54], [6.899, 0.874, 12.609], [8.432, 1.965, 10.971], [1.307, 1.618, 13.915], [8.512, 5.269, 17.323], [5.557, 3.482, 10.954], [6.441, 6.677, 13.985], [3.679, 6.025, 16.929], [9.303, 2.084, 15.105], [5.961, 0.461, 14.385], [2.779, 9.895, 11.192], [5.169, 7.154, 17.165]]}, "structure_after_r2SCAN": {"cell_angstrom": [10.5, 10.5, 30.0], "elements": "O Si Si Si O O O Si O O O O O O O Si O O Si Si O O Si O O Si O O Si O Si O Si O Si O O O Si O O O O O Si Si O O O Si O O O O Si O O Si O O O O O Si O Si O Si Si Si O O O O Hf O O O Hf Hf O Hf O Hf Hf O O Hf O O O O Hf O O O O Hf Hf O O O Hf O O Hf O O O O Hf O Hf Hf O O Hf Hf Hf O O O O O O O O O Hf O O Hf Hf Hf Hf O O O O Hf O O O O Te O O O Cs O O O O O Te Cs Cs Te Cs Te O O", "tags": "000101011001010100111011011100010111100000010000100101010111101011000101121212111112222212121112122222221121222112121211212212111121221211222111111111111111111111", "positions_angstrom": [[7.743, 0.365, 5.459], [9.655, 6.299, 8.078], [7.18, 1.645, 6.334], [8.32, 6.156, 10.906], [1.966, 5.513, 5.661], [2.418, 3.496, 9.516], [10.245, 7.582, 7.293], [2.039, 8.901, 10.157], [0.413, 8.502, 13.06], [6.762, 8.245, 5.264], [7.498, 1.3, 7.912], [0.446, 8.818, 10.459], [8.402, 5.485, 7.427], [5.06, -0.622, 16.375], [0.429, 5.288, 7.999], [9.961, 8.601, 11.735], [3.124, 0.401, 6.685], [3.268, 7.054, 7.423], [1.514, 7.56, 13.766], [2.868, 4.985, 13.068], [6.788, 6.193, 11.158], [9.973, 4.476, 5.707], [4.078, 6.863, 10.914], [4.772, 8.095, 11.732], [5.882, 6.712, 7.252], [9.419, 3.138, 11.091], [8.756, 4.585, 11.202], [0.861, 7.927, 18.719], [1.796, 0.036, 7.555], [5.55, 1.588, 6.134], [4.544, 6.226, 8.01], [2.623, 7.401, 10.391], [3.195, 3.532, 8.102], [9.092, 6.627, 9.525], [1.347, 2.274, 12.496], [1.559, 1.604, 11.014], [10.313, 3.086, 9.739], [1.057, 1.199, 8.45], [6.973, 10.341, 8.461], [4.412, 6.795, 5.125], [4.245, 4.676, 7.628], [9.366, 8.758, 5.273], [4.045, 2.17, 8.21], [3.833, 5.618, 11.911], [7.913, 9.271, 5.854], [8.308, 4.665, 6.03], [7.144, 5.593, 5.226], [2.264, 9.379, 8.601], [2.35, 3.574, 12.538], [2.872, 6.86, 5.846], [5.365, 10.351, 8.103], [4.769, 6.344, 9.569], [7.734, 9.245, 7.502], [2.956, 8.21, 13.563], [6.051, 6.814, 5.64], [9.054, 9.929, 11.852], [7.751, 3.126, 6.004], [7.808, 0.41, 11.437], [9.123, 7.23, 11.891], [1.08, 7.663, 15.334], [10.313, 2.912, 12.426], [1.903, 3.441, 7.09], [6.692, 2.79, 17.196], [0.908, 4.65, 6.567], [1.599, 6.007, 13.332], [3.786, 9.149, 12.508], [0.64, 10.018, 6.584], [0.274, 8.526, 6.093], [4.538, 0.976, 7.252], [1.23, 2.328, 9.622], [1.712, 7.989, 5.455], [7.198, 10.249, 10.044], [6.031, 2.727, 20.612], [1.631, 4.521, 22.462], [7.319, 1.129, 20.288], [9.604, 1.026, 22.255], [3.328, 2.907, 19.895], [1.632, 8.022, 22.465], [-0.412, 2.541, 19.038], [2.064, 4.58, 20.109], [0.888, -0.717, 20.58], [7.121, 4.548, 20.192], [0.939, 1.005, 18.582], [3.097, 8.02, 23.862], [5.762, -0.722, 22.76], [6.877, 1.029, 22.463], [4.349, 4.527, 22.278], [5.762, 6.275, 22.761], [7.166, 9.193, 14.745], [4.392, -0.726, 24.235], [6.622, -0.736, 20.741], [7.208, 2.778, 24.279], [7.27, 7.904, 20.281], [0.918, 2.691, 20.62], [3.943, 3.164, 16.733], [6.874, 8.027, 22.466], [-0.479, -1.019, 16.732], [3.097, 1.02, 23.862], [8.354, 1.026, 23.843], [9.646, 6.276, 24.21], [7.206, -0.722, 24.278], [9.603, 4.525, 22.255], [3.096, 4.521, 23.86], [4.349, 8.026, 22.279], [0.791, 6.302, 20.639], [-0.208, -0.798, 18.825], [1.949, 6.27, 24.279], [3.461, -0.705, 20.216], [1.949, 2.771, 24.278], [4.393, 6.272, 24.236], [0.517, -0.729, 22.743], [4.524, -0.34, 13.524], [9.935, 6.365, 19.084], [0.517, 2.771, 22.74], [6.027, 8.016, 18.7], [1.949, -0.73, 24.283], [2.406, 1.048, 20.056], [8.354, 4.525, 23.843], [4.616, 6.368, 18.815], [9.439, 2.904, 17.08], [9.648, 2.772, 24.211], [8.448, 6.156, 20.449], [9.645, -0.725, 24.211], [4.393, 2.774, 24.237], [5.956, 6.31, 20.623], [4.35, 1.028, 22.28], [8.868, 8.313, 19.163], [0.366, 4.491, 18.887], [2.292, 8.072, 20.176], [3.285, 6.302, 20.402], [1.632, 1.019, 22.465], [4.891, 2.592, 18.487], [0.517, 6.272, 22.741], [8.353, 8.025, 23.843], [4.76, -0.798, 18.389], [6.876, 4.526, 22.464], [8.131, 5.009, 18.34], [8.463, 2.967, 20.111], [7.207, 6.275, 24.277], [5.762, 2.776, 22.761], [9.602, 8.025, 22.255], [5.573, 4.526, 18.883], [8.955, 0.674, 19.211], [3.593, 0.939, 18.36], [9.694, 7.935, 15.746], [3.477, 8.071, 18.436], [6.055, 0.848, 18.776], [3.804, 4.817, 14.368], [2.299, 0.234, 15.902], [2.926, 5.092, 18.347], [9.652, 6.565, 16.964], [6.829, 0.645, 12.654], [8.352, 1.909, 10.998], [1.463, 1.272, 13.67], [7.97, 4.027, 16.747], [5.57, 3.307, 11.029], [6.266, 6.55, 14.015], [3.158, 4.832, 16.349], [9.381, 1.197, 14.671], [5.975, 0.056, 14.787], [2.846, 9.76, 11.321], [4.612, 5.978, 16.7]]}, "run_times": ["melt and quench of 2 cells with the learned potential PET-MAD, 64 runs (162 atoms): 2,031 to 5,428 s each on 4 vCPUs (AMD EPYC, Intel Xeon).", "r²SCAN relaxation, 127 runs (162 atoms): 138 to 1,164 s each on 16 vCPUs (AMD EPYC, Intel Xeon).", "HSE06 single point, 4 runs (162 atoms): 661 to 1,314 s each on 16 vCPUs (AMD EPYC, Intel Xeon)."]}